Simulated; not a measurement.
{"formula": "AcMg4In2", "space_group": "R-3m", "property": "optical response and colour of a metal", "method": {"name": "r²SCAN", "program": "dft", "known_error": "In our tests on 21 metals, its reflectance near 633 nm missed the measured one by 4 percentage points in the median, but by 19 to 28 in copper, TiN and AuAl₂, and in an earlier test by 38 in VN."}, "notes": ["The spectrum is that of independent particles, without local fields or spin–orbit coupling. The free electrons' damping isn't calculated, but taken as 0.1 eV. The transitions between bands are smeared by 0.1 eV, and their lifetimes, which would smooth peaks and dips, are left out.", "A reflectance is a flat surface's at normal incidence, and the colour is that of its mirror reflection in daylight. They and ε are means over polarisations. The film is free-standing and has that mean ε, and the sunlight is AM1.5G. The sphere is far smaller than the wavelength, and a value for a range is a mean over photon energy.", "The lowest plasmon is taken as the first energy at which ε₁ rises through zero with an ε₂ under 2, or under 5 if that zero is sharp. The strongest peak of energy loss can lie far higher. Over 8 eV ε₁ often grazes zero, so the plasmon can be many eV wide, and another zero could have counted. Its energy hasn't been tested against measurement."], "structure": {"cell": {"a": 4.922, "c": 26.426}, "sites": [["Ac", "3a", 0, 0, 0], ["Mg", "6c", 0, 0, 0.141], ["Mg", "6c", 0, 0, 0.4325], ["In", "6c", 0, 0, 0.2553]], "relaxed_in": "r²SCAN", "starting_structure": "a calculated one from the Open Quantum Materials Database"}, "values": {"unscreened_plasma_energy_of_free_electrons_eV": 4.1, "least_unscreened_plasma_energy_over_polarisations_eV": 3.77, "polarisation_of_plasmon_and_onset": "across c", "lowest_plasmon_eV": 11.27, "interband_onset_eV": null, "reflectance_percent": {"450 nm": 68, "550 nm": 65, "633 nm": 63, "650 nm": 62}, "permittivity_at_633_nm": {"ε1": -1.9, "ε2": 34}, "interband_ε2": {"0.5 eV": 44, "0.75 eV": 28, "1 eV": 26, "1.25 eV": 28, "1.5 eV": 31, "2 eV": 33, "3 eV": 14, "5 eV": 2.7}, "plasmonic_quality_−ε1/ε2_at_633_nm": 0.06, "colour_CIELAB": {"L*": 84, "a*": 0, "b*": -2, "C*": 2}, "sunlight_absorbed_by_an_opaque_piece_percent": 38, "daylight_through_a_10_nm_film_percent": 14, "width_of_hyperbolic_range_eV": 0.0, "absorption_of_a_small_sphere_in_water_um2_per_um3": {"400 to 700 nm": 11, "700 to 1350 nm": 4.2}, "mean_interband_ε2_from_800_to_2500_nm": 30}, "ground_state": {"method": "r²SCAN", "program": "dft", "energy_above_hull_meV_per_atom": 18, "magnetic_order": "none"}, "notes_on_the_results": {"notes": ["The free electrons' plasma energy is 4.10 eV (4.3 across c and 3.8 along c). The plasmon is given for light polarised across c, where the crystal conducts best. That polarisation's ε₁ first rises through zero at 0.92 eV, but with an ε₂ of 31 that is too damped to count as a plasmon. The lowest zero that is sharp, or has little loss, is the plasmon at 11.27 eV.", "Up to 8 eV, the mean ε₂ of the transitions between bands has a local peak of 34 at 1.9 eV. For light polarised across c, the ε₂ of the transitions between bands is already over 1 at 0.3 eV, the lowest energy that is looked at, so no onset is given. A clear window, in which it stays under 1 just above the plasmon, is looked for only where the plasmon lies under 5 eV.", "At 633 nm, by axis, ε is −4.7 + 34i across c and 3.8 + 34i along c. Depending on the polarisation, it reflects 64% across c and 60% along c, a contrast of 4 points.", "The absorption of a small sphere of it in water has no strong, clear peak between 0.5 and 5 eV, but rises to 131 μm² per μm³ by 5 eV. The sphere's plasmon needs ε₁ near −3.5 and a small ε₂.", "From 1.84 eV to 2.03 eV, ε₁ is negative for one polarisation and positive for another, and that is the widest of several such stretches. But to count as hyperbolic it has to be larger in size than ε₂ in both, and no such range is 0.05 eV wide. Within that stretch it comes nearest at 1.95 eV, where ε is −4.4 + 34i across c and 4.2 + 34i along c."]}, "run_times": {"this_property": ["r²SCAN single point with independent-particle optics (7 atoms, 392 k-points, 64 empty bands, k·p interpolation between the k-points): 18 min on 4 vCPUs (Intel Xeon)."]}}